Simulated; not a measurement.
{"property": "capture of carriers at a defect's level", "host": "Hf₀.₅Zr₀.₅O₂ in hafnia's polar orthorhombic form, with Hf and Zr in alternate (001) planes", "formula": "HfZrO4", "space_group": "Pc", "defect": "Y on a site of Hf next to an interstitial H", "symbol": "Y_Hf–H_i", "level": "(0/-1)", "series": ["Capture at the levels of Y_Hf–H_i in Hf₀.₅Zr₀.₅O₂ in hafnia's polar orthorhombic form, with Hf and Zr in alternate (001) planes", "Capture at the (0/-1) level of Y_Hf in Hf₀.₅Zr₀.₅O₂ in hafnia's polar orthorhombic form, with Hf and Zr in alternate (001) planes, alone and with a neighbouring defect", "Capture at the (0/-1) level of H_i in Hf₀.₅Zr₀.₅O₂ in hafnia's polar orthorhombic form, with Hf and Zr in alternate (001) planes, alone and with a neighbouring defect"], "method": "Every value is calculated by DFT, and not measured, in our plane-wave PAW DFT code. Each is under its method's name: the screened hybrid HSE06; DD-r²SCAN, which is r²SCAN with a share of 1/ε∞ = 0.205 of unscreened exact exchange; the middle-range hybrid HISS; or plain r²SCAN, whose gap is too narrow. The cell has 144 sites, on r²SCAN's lattice, with one mean-value k-point and smooth cutoffs centred on 510 eV (HSE06 and HISS) and 540 eV (DD-r²SCAN and r²SCAN). Each charge's start came from a search of many sites, shapes and spins in r²SCAN and HSE06, on an earlier build. HSE06 relaxed those starts. To find two states that a downhill path joins, one charge's structure is then given the other charge and relaxed. Each method relaxed both states at those spins, and followed each along the line through the minima, with closed shells kept unpolarised. Lower electronic states were searched for at both minima's structures, and not at the other points. The points take a looser SCF tolerance than the default, which moved a test's energy by under 0.2 meV. Where the carrier leaves its orbital on the defect, the difference of the two curves is extended as a straight line. Levels have Kumagai and Oba's correction (Phys. Rev. B 89, 195205), and count from that method's own band edges. The ions beyond the cell are added, as a second vibration that a point charge displaces, to the relaxation energies, Huang–Rhys factors, light, barriers and cross-sections. Cross-sections follow Alkauskas, Yan and Van de Walle (Phys. Rev. B 90, 075202), on each method's anharmonic curves. All take HSE06's electron–phonon coupling with the bands within 26 meV of the edge, uncorrected for the cell's charge, and a point charge's Sommerfeld factor at HSE06's harmonic mean mass. That analysis is by our own code. There is no spin–orbit coupling, dispersion term, vibrational entropy or narrowing of the gap by vibrations.", "lab_check": {"result": "This kind missed most of the marks that were set before it was compared with measurements. Only its levels passed. The figures are HSE06's, mostly for Si, Ge and GaN, and no gate oxide or silicon nitride was checked.", "levels": "Passed in HSE06 and DD-r²SCAN, and missed in the other two. 55 of 57 were found, and missed by 0.13 eV on average (10% of the gap), and by up to 0.67. DD-r²SCAN's missed by 0.13, HISS's by 0.18 and r²SCAN's by 0.28. Differences within a host missed by 0.14 eV, which is 90% of their mean size, though those over 0.2 eV had the right sign in 93% of pairs. The only three in oxides (Ga₂O₃ and ZnO) were all about 0.4 eV too shallow (34 to 71% of their depth). HSE06's gaps of GaN and AlN are 8% too narrow, and the other hybrids' 5 to 16% too wide. Oxides' gaps may be further off.", "relaxation_energies": "Missed. 20 were too large by 0.17 eV on average (53% of the measured mean), as an offset and not a factor, and the other hybrids' were larger still. In GaN about 0.07 eV of that comes from how the measured ones are defined. Changes within a host were good to 28%, and those over 0.1 eV had the right sign in 96% of pairs. Ten phonon energies were 37% too low, largely as they leave out the ions beyond the cell.", "light": "Missed. All 16 energies were too low, by 0.45 eV on average (17%; DD-r²SCAN's missed by 12% and HISS's by 11%) and by up to 1.3 in ZnO, though changes over 0.2 eV within a host all had the right sign. Ten widths in GaN were within 11% on average, but their order was unreliable.", "cross_sections": "Missed badly. 30 of 44 got a value. The 16 that release under three times their relaxation energy were off by a median factor of 10, and by up to 10⁵. The other 14 were off by a median factor of about 6,000, and by up to 10¹⁰ or more, nearly all too low, as were all 7 at attractive centres.", "barriers": "Missed. The cross-sections' own had a value for only 11, which missed by 0.02 eV on average, or as much as their size. Of the 16 classical barriers on the curves, 8 were under 0.1 eV, and the rest were 0.12 to 2.3 eV. So a high barrier or a small cross-section here doesn't show that the real capture is slow."}, "known_error": "A random sample, of 69 levels of 25 defects, was repeated in HSE06 in a cell about twice as large, at one k-point. In gaps over 2 eV the levels moved by 0.3% of the gap on average, the relaxation energies by 1.5% of their mean and the barriers by 5% of theirs. In narrower gaps those were 1.3%, 7% and 27%, the last mostly in a few cases. Cross-sections typically moved under twofold, but at worst by over 10⁵ (in Ge). By the later, fuller set of those repeats, about one in nine distances between the minima, and one in seven Huang–Rhys factors, moved by 10% or more. Searching 26 crossings in all coordinates changed their barriers by about 20% of their mean, and lowered 5 by over 0.1 eV. In a small cell, VASP's HSE06 repeated 172 sums of the two relaxation energies to 0.3% of their mean in the wider gaps, and to 0.5% in the narrower. In one more it ended in another electronic state, and was 55% higher. A barrier that rests on an extended curve is rough. Searching 61 defects again, with three times the random moves, found a lower state at 7 of their 183 stable charges (4%).", "definitions": "Q is the mass-weighted distance along the straight line from the higher charge's minimum (x = 0) to the lower's (x = 1). A charge's relaxation energy is its energy at the other's structure above its own minimum. Its phonon energy is from the cell's curvature along Q about that minimum, and its Huang–Rhys factor counts the phonons in its relaxation. A barrier on the curves is the least classical energy at which the two states meet, with the carrier at its band's edge. Tunnelling or a crossing off the line can make a real activation energy far lower, and a repulsive centre's field adds to it. Marcus's is (released − λ)²/4λ, for the mean relaxation energy λ, where the two are within twofold. A capture is inverted if it releases more than the final charge's relaxation energy. Light's energies are vertical ones, between the level and that band's edge. They're given where they lie in the gap and both charges keep the carrier on the defect, and don't show that it glows. A width is at half height, for a Gaussian. It takes one vibration along the line for all those in the cell, and so is narrower than they would give wherever soft and stiff ones both take part. A cross-section is for direct capture by many phonons alone, into one final structure, and is the coefficient over √(3kT/m), with the density-of-states mass. It leaves out capture through excited or hydrogen-like states, other vibrations, Auger capture and light, so a real one can be far larger. The carrier is taken to be in its band, though many oxides trap holes by themselves. A host's atom between the sites, with an empty site beside it, has sometimes just swung aside by about 1 Å, with its bonds whole. A small v is a vacancy.", "notes_with_values_in_HSE06_unless_they_name_another_method": ["In this host HSE06 traps a hole with no defect, about 0.35 eV from its band's edge. So a defect binds one only by as much as its level is deeper than that.", "Some of these results are doubtful; see the notes after them."], "band_gap_eV": {"HSE06": 5.62, "DD-r²SCAN": 6.33, "HISS": 6.49, "r²SCAN": 4.47}, "level_above_valence_band_eV": {"HSE06": 5.39, "DD-r²SCAN": 5.77, "HISS": 6.13, "r²SCAN": 4.51}, "distance_between_the_minima_u½Å": {"HSE06": 1.99, "DD-r²SCAN": 2.01, "HISS": 1.91, "r²SCAN": 1.93}, "longest_move_of_an_atom_Å": {"HSE06": 0.45, "DD-r²SCAN": 0.46, "HISS": 0.43, "r²SCAN": 0.48}, "part_of_each_relaxation_energy_from_ions_beyond_the_cell_eV": 0.29, "states": [{"charge": 0, "net_spin_μB": 0, "structure_in_HSE06": "One Y lies on a 7-fold site of Hf, with 7 O at 2.15 to 2.35 Å and 1 H at 2.77 Å. One H lies between the sites, with 1 O at 0.97 Å. Those two atoms are 2.77 Å apart.", "relaxation_energy_eV": {"HSE06": 1.22, "DD-r²SCAN": 1.3, "HISS": 1.26, "r²SCAN": 1.18}, "phonon_energy_meV": {"HSE06": 46, "DD-r²SCAN": 48, "HISS": 50, "r²SCAN": 46}, "Huang_Rhys_factor": {"HSE06": 24.0, "DD-r²SCAN": 25.0, "HISS": 23.0, "r²SCAN": 23.0}}, {"charge": -1, "net_spin_μB": 1, "structure_in_HSE06": "One Y lies on a 7-fold site of Hf, with 7 O at 2.16 to 2.38 Å and 1 H at 2.41 Å. One H lies between the sites, with 1 O at 1.01 Å. Those two atoms are 2.41 Å apart.", "relaxation_is_a_rough_one_from_an_extended_curve_in": "HSE06, DD-r²SCAN, HISS and r²SCAN", "relaxation_energy_eV": {"HSE06": 0.93, "DD-r²SCAN": 1.05, "HISS": 1.05, "r²SCAN": 1.08}, "phonon_energy_meV": {"HSE06": 44, "DD-r²SCAN": 47, "HISS": 48, "r²SCAN": 42}, "Huang_Rhys_factor": {"HSE06": 18.0, "DD-r²SCAN": 20.0, "HISS": 19.0, "r²SCAN": 22.0}}], "electron_capture": {"reaction": "Y_Hf–H_i(0) + e⁻ → Y_Hf–H_i(-1)", "centre": "neutral", "energy_released_eV": {"HSE06": 0.23, "DD-r²SCAN": 0.56, "HISS": 0.36, "r²SCAN": -0.05}, "barrier_rests_on_an_extended_curve_in": "HSE06, DD-r²SCAN, HISS and r²SCAN", "barrier_on_the_curves_eV": {"DD-r²SCAN": 0.07}, "Marcus's_barrier_eV": {"HSE06": 0.17, "DD-r²SCAN": 0.08, "HISS": 0.14, "r²SCAN": 0.31}, "absorbed_light_that_frees_the_carrier_eV": {"HSE06": 1.45, "DD-r²SCAN": 1.86, "HISS": 1.62, "r²SCAN": 1.14}, "direct_multiphonon_cross_section_at_300_K_cm²": {"HSE06": 2.4e-16, "DD-r²SCAN": 5.9e-15, "HISS": 5.8e-16, "r²SCAN": 5.6e-19}, "its_range_among_the_hybrids_in_decades": 1.4, "in_HSE06": {"coupling_eV_per_u½Å": 0.072, "coupling_taken_at": "Y_Hf–H_i(-1)", "Sommerfeld_factor_at_300_K": 1.0, "coefficient_at_300_K_cm³_per_s": 2.1e-09, "cross_section_cm²": {"150 K": 5e-17, "450 K": 6.4e-16}, "its_activation_energy_near_300_K_eV": 0.07}}, "hole_capture": {"reaction": "Y_Hf–H_i(-1) + h⁺ → Y_Hf–H_i(0)", "centre": "attractive", "energy_released_eV": {"HSE06": 5.39, "DD-r²SCAN": 5.77, "HISS": 6.13, "r²SCAN": 4.51}, "barrier_rests_on_an_extended_curve_in": "HSE06 and DD-r²SCAN", "barrier_on_the_curves_eV": {"HSE06": "over 2.5", "DD-r²SCAN": "over 2.5", "HISS": "over 2.5"}, "Marcus's_barrier_eV": {"HSE06": "over 2.5", "DD-r²SCAN": "over 2.5", "HISS": "over 2.5", "r²SCAN": "over 2.5"}, "emitted_light_eV": {"HSE06": 4.17, "DD-r²SCAN": 4.47, "HISS": 4.87, "r²SCAN": 3.33}, "its_width_at_0_K_eV": {"HSE06": 0.64, "DD-r²SCAN": 0.66, "HISS": 0.65, "r²SCAN": 0.65}, "doubts_on_the_cross_section": "In HSE06 the capture releases over three times its relaxation energy, where one vibration gives far too little, and other routes usually take over. An attractive centre often captures much faster through its hydrogen-like states.", "direct_multiphonon_cross_section_at_300_K_cm²": {"HSE06": "under 1e-24", "DD-r²SCAN": "under 1e-24", "HISS": "under 1e-24", "r²SCAN": "under 1e-24"}, "in_HSE06": {"coupling_eV_per_u½Å": 0.0078, "coupling_taken_at": "Y_Hf–H_i(-1)", "Sommerfeld_factor_at_300_K": 9.0}}, "agreement_between_methods": {"the_level_lies": {"in the gap's upper half": "HSE06, DD-r²SCAN and HISS", "outside the gap": "r²SCAN"}, "the_lower_barrier_on_the_curves_is": {"the electron's": "HSE06, DD-r²SCAN, HISS and r²SCAN"}, "the_electron's_capture_is": {"not inverted": "HSE06, DD-r²SCAN, HISS and r²SCAN"}, "the_hole's_capture_is": {"inverted": "HSE06, DD-r²SCAN, HISS and r²SCAN"}, "range_of_λ_among_the_hybrids_as_percent_of_its_mean": 9}, "atoms_in_HSE06": {"orbital_that_takes_the_carrier": "By Löwdin's projections at x = 0.5 and one k-point, which can make like atoms differ, it has 44% on Zr2 (mostly d) and 6% on Zr4 (mostly d), and 9% on the half of the atoms that is furthest from the defect.", "bonds_and_near_distances_that_change_most_Å_from_0_to_-1": ["Y1–H1 2.770 → 2.409", "Zr1–H1 2.405 → 2.635", "Zr3–O9 2.272 → 2.124", "Zr2–O11 2.162 → 2.265", "Zr1–O1 2.301 → 2.238", "O9–Zr2 2.142 → 2.200"], "columns": "atom | place at x = 0, in Å from the defect's middle | move to x = 1, in Å | moments at x = 0 and 1, in μB | Bader charges likewise", "nearest_atoms": ["Y1 | -1.35 -0.23 0.19 | 0.01 -0.01 0.02 | 0.00 0.05 | 2.27 2.25", "H1 | 1.35 0.23 -0.19 | -0.34 0.02 0.29 | 0.00 0.08 | 0.58 0.42", "O1 | 0.64 0.79 -0.53 | -0.04 0.07 -0.07 | 0.00 0.08 | -1.33 -1.32", "O2 | 2.42 -1.15 -1.11 | 0.02 -0.01 -0.01 | 0.00 0.01 | -1.40 -1.40", "O3 | -2.16 1.58 -0.65 | -0.02 -0.02 -0.01 | 0.00 0.00 | -1.38 -1.39", "O4 | -2.72 -1.31 1.49 | -0.03 0.01 0.00 | 0.00 0.00 | -1.39 -1.39", "O5 | 3.14 1.51 -0.54 | 0.02 0.01 -0.01 | 0.00 0.00 | -1.38 -1.38", "O6 | -0.69 0.81 2.11 | -0.03 -0.01 -0.02 | 0.00 0.01 | -1.36 -1.37", "O7 | -0.13 -1.62 -1.18 | 0.01 0.02 0.01 | 0.00 0.00 | -1.40 -1.41", "O8 | -2.92 -1.30 -1.15 | 0.00 0.00 0.00 | 0.00 0.00 | -1.39 -1.39", "O9 | 0.03 -1.61 1.46 | -0.10 -0.17 0.04 | 0.00 0.04 | -1.39 -1.41", "Zr1 | 1.05 -0.29 -2.52 | 0.02 0.02 0.04 | 0.00 0.02 | 2.72 2.72", "Hf1 | 1.44 2.63 0.19 | 0.01 0.00 -0.01 | 0.00 0.02 | 2.77 2.76", "O10 | 2.63 -1.20 1.39 | 0.04 -0.07 0.01 | 0.00 0.03 | -1.39 -1.40", "Hf2 | 1.36 -2.57 0.14 | 0.00 0.04 0.01 | 0.00 0.07 | 2.77 2.74", "Zr2 | 1.03 -0.20 2.72 | -0.01 -0.05 -0.09 | 0.00 0.40 | 2.73 2.43", "Zr3 | -1.59 -2.60 2.71 | -0.01 -0.01 0.00 | 0.00 0.02 | 2.74 2.73", "Zr4 | -1.59 2.48 2.71 | 0.01 -0.01 0.00 | 0.00 0.02 | 2.73 2.72", "Zr5 | 3.68 2.46 2.69 | -0.01 0.00 -0.01 | 0.00 0.02 | 2.74 2.73", "O11 | 0.50 0.77 4.58 | -0.02 0.03 -0.01 | 0.00 0.01 | -1.38 -1.38"]}, "curves_in_HSE06": {"columns": "x | Q in u½Å | the cell's energy in eV above its own minimum, of Y_Hf–H_i(0) | of Y_Hf–H_i(-1). Brackets mark a point that the curve leaves out, as one charge's electrons are changing their state there or before it, and a dash one that wasn't obtained.", "points": ["-1.41 | -2.81 | 2.561 | (2.749)", "-1.04 | -2.07 | 1.393 | (1.606)", "-0.71 | -1.41 | 0.623 | (0.853)", "-0.39 | -0.78 | 0.175 | (0.419)", "0.00 | 0.00 | 0.000 | (0.249)", "0.25 | 0.50 | 0.059 | (0.263)", "0.50 | 1.00 | 0.226 | 0.170", "0.75 | 1.49 | 0.508 | 0.052", "1.00 | 1.99 | 0.936 | 0.000", "1.43 | 2.84 | 2.080 | 0.198", "1.73 | 3.45 | 3.229 | 0.608", "2.10 | 4.18 | 4.900 | 1.393", "2.50 | 4.98 | (6.945) | 2.593"]}, "host_crystal": {"primitive_cell_Å": ["0.0000 5.0511 0.0000", "-0.0077 0.0000 5.0781", "5.2654 0.0000 -0.0080"], "supercell_matrix": [[-2, 1, -1], [1, -2, -1], [-1, -2, 1]], "nearest_image_Å": 12.5, "means_over_directions_in_r²SCAN": {"optical_permittivity": 4.88, "static_permittivity": 23.6, "mean_longitudinal_optical_phonon_meV": 83}, "masses_of_one_band_and_valley_in_HSE06": {"electron": {"density_of_states": 1.8, "harmonic_mean": 1.8}, "hole": {"density_of_states": 2.5, "harmonic_mean": 1.7}}}, "notes_on_the_results": {"notes_with_values_in_HSE06_unless_they_name_another_method": ["Y_Hf–H_i(-1) is never the lowest charge (a negative U), by at least 1.36 eV: 0 and -2 are equal at 4.03 eV from the valence band's edge.", "In r²SCAN the level lies outside the gap, so one of the two charges would give up its carrier to a band.", "With no defect, this host traps electrons in HSE06, and this level is little deeper than that, if at all. "]}, "run_times": ["HSE06 relaxation and search for lower electronic states in our DFT code, 3 runs (145 atoms): 27 to 32 s each on one H100.", "HSE06 in our DFT code: both charges' relaxations, the points of both curves, and the searches for lower electronic states (145 atoms): 226 s on one H100.", "HSE06 relaxation of the perfect supercell, and band edges in the primitive cell, in our DFT code (144 atoms): 24 s on one H200.", "HSE06 electron–phonon couplings with the band edges in our DFT code (145 atoms): 104 s on one H100.", "DD-r²SCAN in our DFT code: both charges' relaxations, the points of both curves, and the searches for lower electronic states (145 atoms): 350 s on one H100.", "DD-r²SCAN relaxation of the perfect supercell, and band edges in the primitive cell, in our DFT code (144 atoms): 24 s on one H200.", "HISS in our DFT code: both charges' relaxations, the points of both curves, and the searches for lower electronic states (145 atoms): 293 s on one H100.", "HISS relaxation of the perfect supercell, and band edges in the primitive cell, in our DFT code (144 atoms): 34 s on one H200.", "r²SCAN in our DFT code: both charges' relaxations, the points of both curves, and the searches for lower electronic states (145 atoms): 1,106 s on 32 vCPUs (AMD EPYC 9755).", "r²SCAN relaxation of the perfect supercell, and band edges in the primitive cell, in our DFT code (144 atoms): 17 s on 32 vCPUs (AMD EPYC)."]}